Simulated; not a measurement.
{"formula": "LiTiF5", "space_group": "C2/c", "property": "point defect", "of": {"defect": "Al on Ti's site"}, "method": {"name": "r²SCAN supercell at one k-point, searched from several starting structures in PBEsol, relaxed in VASP, given its energies by single points in our DFT code, corrected for its size, and set against HSE06's band edges", "program": "VASP 6.6.1 for the supercells' structures, with our DFT code for their energies, our DFT code for the band edges and the permittivity, and pydefect 0.10.1 for the correction", "known_error": "Twenty-four acceptors' levels were 0.26 eV from measured ones on average, and mostly too deep, and localised holes were up to 0.8 eV too deep; formation energies were 0.5 eV off for Schottky and Frenkel pairs, nearly all in halides, and a like calculation of neutral oxygen vacancies was 0.8 eV off. All those tests but the oxygen vacancies' had VASP's energies for the supercells, and not our DFT code's. The cells weren't relaxed again in our DFT code, which would usually change the energies only slightly. A capture's relaxation and emission peak are more sensitive to that."}, "notes": ["Charges from +1 to −1 were calculated, in a supercell of 70 atoms whose images lie 10.1 Å apart. There, at one mean-value k-point, away from Γ, VASP relaxed ten defect structures with PBEsol, and then, with r²SCAN, the best at each charge that the defect held. A relaxation stops, often at its first step in the second functional, once it is predicted to gain under 4 meV more in the first or 8 meV in the second, and that gain is counted. One that runs out of steps may have up to 50 meV left. The size correction (after Kumagai and Oba) uses a static permittivity of 5 to 26 by axis.", "The remaining notes are on the crystal's structure and ground state.", "The gap of a halide in r²SCAN is typically 25 to 35% too narrow, by our tests."], "caution": "Some of these results are doubtful; see the notes after them.", "structure": {"cell": {"a": 8.129, "b": 6.733, "c": 7.559, "beta": 118.66}, "sites": [["Li", "4e", 0, 0.4414, 0.25], ["Ti", "4a", 0, 0, 0], ["F", "4e", 0, 0.9296, 0.25], ["F", "8f", 0.0299, 0.2632, 0.4564], ["F", "8f", 0.2445, 0.4653, 0.861]], "relaxed_in": "r²SCAN", "starting_structure": "a calculated one from the Alexandria database"}, "values": {"host_band_gap_eV": 6.38, "stable_charges": [0, -1], "further_charges_may_be_stable": true, "transition_levels": [{"charges": "0/-1", "above_valence_band_eV": 3.42, "below_conduction_band_eV": 2.95, "kind": "hole localised at the defect"}], "formation_energy_with_fermi_level_at_valence_band_top_eV": {"+1": null, "0": 0.78, "-1": 4.2}, "formation_energy_with_fermi_level_in_mid_gap_eV": 0.78, "growth_for_these_energies": {"favours_the_defect": "most", "chemical_potentials_from_elements_at_0_K_eV": {"Al": -12.21, "Ti": -13.75}, "in_equilibrium_with": ["the phases into which the crystal would decompose, in its place", "F₂ gas at 1000 K and 1 bar", "solid TiF₄ from the Materials Project", "solid AlF₃ from the Materials Project"]}, "unpaired_electrons": {"0": 1, "-1": 0}, "capture_of_a_carrier": {"charge_before": 0, "captures": "electron", "zero_phonon_line_eV": 2.95, "relaxation_energy_eV": 2.22, "mean_phonon_energy_meV": 64, "huang_rhys_factor": 34.7, "classical_barrier_to_nonradiative_capture_eV": 0.06, "emission_peak_if_radiative_eV": null, "emission_width_at_300_K_eV": null}}, "ground_state": {"method": "r²SCAN", "program": "our DFT code", "energy_above_hull_meV_per_atom": 12, "magnetic_order": "none"}, "notes_on_the_results": {"notes": ["Aligned by the mean electrostatic potential, HSE06's valence-band top lies 1.05 eV below r²SCAN's, and its conduction-band bottom 0.63 eV above r²SCAN's, whose gap is 4.69 eV with the supercell's settings. Unless it is said below, a deep level stays put while those edges move, so its depth changes by that edge's shift.", "The formation energies and levels are from single points in our DFT code with r²SCAN, at the same k-point, on the structures that VASP relaxed: the perfect cell's and the defect's at charges of +1, 0 and −1, and also as the trapped hole distorts it. The elements' energies are our DFT code's too, as the chemical potentials are. The structures, the spins, the orbitals that decide which states count and the relaxation that follows a capture are VASP's. So are r²SCAN's own gap and band edges above, and the energy by which the perfect crystal traps a carrier, which therefore compares only roughly with the energies here.", "At the level (0/−1) the hole is localised on a pair of F that were 2.52 Å apart. Its energy is taken from the orbital that it empties, in the distorted cell with that orbital filled, since r²SCAN would spread it out, and moves with the valence-band top from r²SCAN to HSE06. It isn't known whether the defect can turn positive, since no starting structure put a second hole into the first one's distortion.", "At a charge of −1, it has 6 F at 1.77 to 1.94 Å, where Ti had 6 F at 1.84 to 1.95 Å. At a charge of 0 the defect has the localised hole. It is shared by two F, which close from 2.52 to 2.00 Å and hold 52% and 45% of its orbital.", "At a charge of +1 it or the atoms near it can rearrange, but the best such structure that was found didn't come out stable: it has 4 F at 1.66 to 1.74 Å, where Ti had 6 F at 1.84 to 1.95 Å (of which 2 F are now 2.95 to 3.01 Å away), and lies 0.8 Å off the site, and one F atom has moved 1.7 Å off its site, and two F have formed a bond of 1.43 Å.", "These energies put the crystal 12 meV per atom above its competing phases of other formulas, which is within the functional's error, so it is taken as level with them, which narrows the chemical potentials' range or fixes them.", "At a charge of 0 the defect can capture an electron from the conduction-band bottom, which frees 2.95 eV. The atoms then move, by 3.1 amu^½ Å in mass-weighted distance, and give 2.22 eV to phonons, so the emission peaks at 0.74 eV. Of that relaxation, 0.63 eV is the correction for the cell's size, mostly for the ions' polarisation beyond it. The motion and its forces are only those within the cell. By the forces that set off that motion, the phonons' mean energy is 64 meV, and so the Huang–Rhys factor is 35. That makes the band 0.89 eV wide at half its height in the cold, and 0.96 eV at 300 K. The two states' parabolas cross 0.06 eV up, which is the classical barrier to capture without light. Any error in HSE06's gap passes into these energies. Stiff modes rule the phonons' mean energy, so the Huang–Rhys factor is a lower bound. By these energies so much of what the capture frees goes to phonons that it would hardly give light, so its peak and width are only for information. The electron is taken from its band's edge, though by this method it first traps itself in this crystal, by 1.35 eV, which would lower the zero-phonon line by as much. In our tests in GaN, this method's emission peaks were 0.15 to 0.9 eV too low.", "By this method a hole also traps itself in the perfect crystal, by 2.10 eV, so no more than the rest of its depth binds it to the defect.", "F₂ is taken as no richer than at 1000 K and 1 bar, and all else is at 0 K. With the Fermi level less than 2.18 eV below the conduction-band bottom its energy is below zero, so it would form until it had pushed the Fermi level back.", "Only the nearest neighbours are listed, so longer bonds may be left out. HSE06 often makes so wide a gap too narrow, by a few tenths of an eV or, in the widest, by over 2 eV, so levels may lie further from one edge or both than is given, and one just inside the true gap may be missed. The edges' error also passes into the formation energies of charged states, and of those with a shallow or localised carrier.", "With two or more holes, this defect may have a lower structure than the search found, since the atoms around it can then bond or move in more ways than were tried. So the values that this is likeliest to change aren't given, and the others are for the structures that were found."]}, "run_times": {"this_property": ["Our DFT code, r²SCAN single point (14 atoms, 63 k-points): 12 s on 4 vCPUs (Intel Xeon).", "Our DFT code, HSE06 single point with band energies (14 atoms, 32 k-points, bands at 1 k-point): 27 s on 16 vCPUs (Intel Xeon).", "Our DFT code, r²SCAN single point with band energies (14 atoms, 128 k-points, bands at 4 k-points): 10 s on 4 vCPUs (Intel Xeon).", "Our DFT code, r²SCAN DFPT Γ-point phonons, permittivity and Born charges with their ground state (14 atoms, 63 k-points, further k-points of its own for the field's response): 40 s on 16 vCPUs (Intel Xeon).", "pydefect, finite-size charge corrections, 18 runs: 2 to 4 s each on 4 vCPUs, summing to 43 s.", "Our DFT code, r²SCAN single point, 5 runs (70 atoms, 1 k-point): from 11 s to 62 s (charged cell) on 4 vCPUs (Intel Xeon), summing to 3.0 min.", "Our DFT code, r²SCAN single point with band energies (14 atoms, 128 k-points, bands at 15 k-points): 15 s on 4 vCPUs (Intel Xeon).", "Its runs, timed or not, include those on the perfect crystal, and any on an element, but not those behind its hull of competing phases."]}}